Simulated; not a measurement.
{"material": "amorphous In₅₉Ga₂₄Al₁₇ oxide", "family": "amorphous oxide semiconductors", "design": {"base": "In", "second": "Ga", "second_percent": 24, "third": "Al", "third_percent": 17, "fourth": null, "fourth_percent": 0}, "nominal_atomic_percent": {"Al": 6.8, "Ga": 9.6, "In": 23.6, "O": 60.0}, "method": "One cell of this glass, which learned potentials quenched from the melt and DFT then relaxed. One cell's values scatter about the glass's. Springs kept the hot anions from pairing. So fast a quench leaves more disorder than a real glass has, and the composition may really crystallise or unmix. VASP then calculated the cells in r²SCAN+rVV10 at one k-point, without spin. A cell counts as relaxed if no force is over 0.15 eV/Å. A learned potential proposes how the ions follow a strain or a field, and directions in which it slides are pinned. That can leave one cell's modulus a fifth too high. The moduli are Voigt's averages, an upper bound. Neighbours are counted within 1.32 times the cation's usual distance to its three nearest anions, and their means are over the cations. The mean bond length averages each kind of bond's median. The formation energy is from the elements' crystals and molecules, whose runs had their own cutoff and k-meshes, with no correction. The electrons' responses are plain r²SCAN's. The spectrum is of independent electrons on a finer mesh, with the empty bands raised by HSE06's shift. Tauc's line is fitted where α is 30,000 to 200,000 per cm, and no gap is given where it ends well below the cells' lowest transitions. The index is at 633 nm, from ε∞ in a finite field, with that spectrum's dispersion.", "check_against_measurements": {"summary": "Against measurements on dense films and bulk glasses of oxides and oxynitrides, this method's mean error, and its root-mean-square error in a change, were: density 1% low and 5% (45 cases); Young's modulus 18% low and 21% (29 cases); index 1% high and 3% (34 cases); dielectric constant κ 3% low and 37% (76 cases); Tauc gap 13% low and 23% (31 cases, and 1 with no value). Over amorphous materials of all sorts, they were 1% high and 2% for 50 bond lengths, and 1% high and 13% for 53 coordination numbers. No formation energy or thermal conductivity was compared.", "properties": {"density": {"bar": "met", "least_change_taken_as_resolved": "12%"}, "Young's modulus": {"bar": "missed, with an error in a change of 21% (23% among films), against a bar of 11% and 64% for predicting no change", "least_change_taken_as_resolved": "26%"}, "refractive index": {"bar": "missed, with an error in a change of 4.1% among films, against a bar of 3.5% and 19% for predicting no change", "least_change_taken_as_resolved": "7%"}, "dielectric constant κ": {"bar": "missed, with an error in a change of 37% (45% among films), against a bar of 15% and 90% for predicting no change", "least_change_taken_as_resolved": "57%"}, "mean bond length": {"bar": "missed, with an error in a change of 2.7% among films, against a bar of 2% and 22% for predicting no change", "least_change_taken_as_resolved": "4%"}, "mean coordination number": {"bar": "missed, with an error in a change of 13% (15% among films), against a bar of 10% and 69% for predicting no change", "least_change_taken_as_resolved": "17%"}}}, "atoms_in_the_cell": {"Al": 7, "Ga": 9, "In": 24, "O": 60}, "density_g_per_cm3": 6.035, "youngs_modulus_gpa": 114.801, "mean_coordination": 5.1, "mean_bond_length_angstrom": 2.047, "formation_energy_ev_per_atom": -2.084, "bulk_modulus_gpa": 107.0, "shear_modulus_gpa": 43.446, "failures": [], "structure_from_the_learned_potential": {"cubic_cell_side_angstrom": 10.805, "positions_angstrom": {"Al": [[6.856, 10.111, 4.58], [0.093, 10.252, 10.114], [4.598, 8.977, 6.003], [8.394, 8.331, 9.5], [3.882, 0.529, 4.412], [6.758, 5.335, 9.397], [2.441, 8.346, 0.208]], "Ga": [[0.912, 1.056, 4.749], [1.377, 4.421, 4.726], [10.463, 3.291, 2.262], [8.231, 10.202, 0.964], [8.808, 1.051, 3.206], [1.549, 8.843, 5.378], [5.181, 9.42, 1.846], [0.302, 8.014, 8.081], [3.225, 2.454, 6.48]], "In": [[9.803, 3.038, 6.362], [9.128, 10.353, 6.906], [5.819, 1.583, 1.375], [4.474, 2.755, 9.467], [1.481, 5.522, 1.221], [10.039, 6.699, 4.823], [1.034, 2.647, 9.566], [2.692, 0.52, 1.472], [7.731, 7.357, 6.755], [6.276, 0.079, 9.039], [9.935, 5.235, 9.25], [8.568, 2.37, 10.521], [3.041, 7.01, 3.5], [4.214, 3.85, 3.434], [7.449, 4.318, 3.7], [0.104, 9.077, 2.516], [2.586, 5.465, 8.851], [5.065, 6.002, 0.89], [8.803, 6.409, 1.41], [6.411, 1.988, 6.046], [5.002, 5.295, 6.341], [5.037, 7.58, 8.808], [6.407, 7.184, 3.776], [2.703, 10.528, 8.088]], "O": [[3.32, 8.885, 4.765], [7.96, 1.567, 1.643], [3.484, 5.303, 2.073], [1.576, 2.772, 5.529], [10.532, 2.77, 0.494], [10.146, 3.289, 8.441], [0.721, 6.226, 8.3], [6.968, 8.938, 8.634], [4.374, 0.841, 8.673], [7.889, 3.396, 5.581], [8.104, 4.412, 10.037], [9.921, 7.928, 6.53], [1.176, 0.62, 9.267], [8.704, 8.433, 0.403], [9.796, 9.327, 8.738], [6.497, 1.923, 10.109], [10.38, 1.035, 6.185], [6.376, 10.256, 0.573], [9.111, 10.173, 2.58], [10.574, 4.788, 5.49], [6.482, 5.871, 7.724], [7.996, 6.308, 4.904], [1.126, 4.246, 2.862], [1.275, 7.187, 4.606], [2.649, 3.178, 8.191], [7.464, 0.931, 4.425], [0.844, 10.353, 1.022], [3.815, 2.034, 0.618], [3.081, 5.109, 4.813], [4.707, 7.649, 2.375], [1.217, 8.768, 9.793], [0.529, 9.985, 4.389], [6.372, 6.873, 10.276], [10.346, 1.964, 3.582], [5.631, 7.595, 5.74], [3.765, 6.393, 7.535], [9.246, 0.286, 10.425], [10.465, 5.929, 0.316], [1.772, 7.623, 1.73], [4.44, 2.23, 4.802], [1.972, 4.325, 10.422], [2.347, 0.948, 3.504], [1.468, 9.114, 7.15], [4.661, 0.229, 2.718], [3.622, 9.584, 0.652], [5.63, 5.161, 4.4], [7.514, 0.884, 7.49], [3.446, 7.028, 10.299], [6.905, 6.004, 2.1], [7.818, 9.265, 5.753], [5.174, 4.632, 9.947], [4.301, 9.16, 7.718], [8.67, 6.804, 8.712], [6.624, 9.161, 3.146], [9.838, 7.386, 2.9], [2.842, 0.607, 6.11], [5.288, 10.505, 5.357], [5.943, 3.322, 2.472], [4.966, 3.227, 7.078], [9.086, 4.451, 2.491]]}}, "structure_relaxed_by_dft": {"cubic_cell_side_angstrom": 10.763, "positions_angstrom": {"Al": [[6.818, 10.084, 4.529], [0.081, 10.198, 10.075], [4.553, 8.928, 5.966], [8.358, 8.291, 9.468], [3.87, 0.547, 4.362], [6.739, 5.328, 9.372], [2.431, 8.304, 0.213]], "Ga": [[0.953, 1.04, 4.771], [1.363, 4.484, 4.795], [10.452, 3.279, 2.307], [8.199, 10.188, 0.966], [8.774, 1.076, 3.203], [1.486, 8.738, 5.383], [5.155, 9.392, 1.799], [0.297, 7.961, 8.084], [3.216, 2.456, 6.454]], "In": [[9.75, 2.99, 6.367], [9.133, 10.259, 6.844], [5.792, 1.596, 1.323], [4.492, 2.753, 9.379], [1.462, 5.519, 1.243], [9.96, 6.645, 4.796], [1.059, 2.616, 9.58], [2.655, 0.534, 1.431], [7.686, 7.348, 6.733], [6.284, 0.079, 8.979], [9.916, 5.195, 9.206], [8.574, 2.378, 10.453], [3.041, 6.978, 3.505], [4.155, 3.817, 3.421], [7.392, 4.275, 3.661], [0.092, 9.036, 2.5], [2.597, 5.426, 8.829], [5.048, 5.969, 0.898], [8.762, 6.367, 1.38], [6.388, 1.984, 6.039], [4.988, 5.296, 6.298], [5.015, 7.556, 8.784], [6.393, 7.169, 3.741], [2.704, 10.497, 8.044]], "O": [[3.268, 8.798, 4.749], [7.929, 1.58, 1.623], [3.457, 5.288, 2.08], [1.577, 2.79, 5.521], [10.528, 2.738, 0.544], [10.066, 3.204, 8.479], [0.737, 6.168, 8.248], [6.947, 8.884, 8.564], [4.393, 0.848, 8.558], [7.858, 3.386, 5.563], [8.083, 4.433, 10.054], [9.907, 7.946, 6.478], [1.196, 0.596, 9.248], [8.688, 8.413, 0.406], [9.752, 9.292, 8.716], [6.497, 1.944, 10.025], [10.376, 1.011, 6.202], [6.346, 10.227, 0.515], [9.079, 10.15, 2.589], [10.503, 4.777, 5.579], [6.469, 5.848, 7.697], [7.934, 6.269, 4.901], [1.125, 4.282, 2.919], [1.255, 7.06, 4.613], [2.627, 3.161, 8.171], [7.398, 0.952, 4.395], [0.819, 10.323, 1.017], [3.786, 2.02, 0.542], [3.102, 5.092, 4.858], [4.687, 7.628, 2.354], [1.179, 8.691, 9.786], [0.54, 9.93, 4.369], [6.37, 6.871, 10.246], [10.31, 1.973, 3.638], [5.595, 7.556, 5.704], [3.755, 6.38, 7.516], [9.211, 0.3, 10.37], [10.437, 5.929, 0.3], [1.773, 7.619, 1.753], [4.445, 2.222, 4.793], [1.95, 4.321, 10.407], [2.343, 0.994, 3.457], [1.477, 9.062, 7.153], [4.635, 0.244, 2.676], [3.602, 9.563, 0.607], [5.594, 5.138, 4.351], [7.521, 0.865, 7.434], [3.439, 6.987, 10.281], [6.876, 5.969, 2.08], [7.774, 9.226, 5.692], [5.147, 4.638, 9.905], [4.289, 9.128, 7.682], [8.677, 6.78, 8.659], [6.611, 9.144, 3.085], [9.78, 7.348, 2.883], [2.799, 0.598, 6.04], [5.24, 10.44, 5.297], [5.877, 3.323, 2.417], [4.958, 3.235, 7.073], [9.065, 4.44, 2.512]]}}, "run_times": ["melt and quench on the learned potential PET-MAD-S 1.6 (with VASP's single points, to correct its pressure), 6 runs (100 atoms): 2,561 to 4,606 s each on 16 vCPUs (AMD EPYC, Intel Xeon).", "r²SCAN+rVV10 relaxation in VASP, 6 runs (100 atoms): 795 to 4,656 s each on 16 vCPUs (AMD EPYC, Intel Xeon).", "r²SCAN response to a field in VASP, 4 runs (100 atoms): 1,241 to 2,237 s each on 16 vCPUs (AMD EPYC, Intel Xeon).", "r²SCAN+rVV10 force constants in VASP, 4 runs (100 atoms): 1,228 to 2,111 s each on 16 vCPUs (AMD EPYC, Intel Xeon).", "r²SCAN+rVV10 elastic constants in VASP, 6 runs (100 atoms): 2,127 to 3,238 s each on 16 vCPUs (AMD EPYC, Intel Xeon).", "HSE06 levels in VASP, 4 runs (100 atoms): 216 to 397 s each on 16 vCPUs (AMD EPYC, Intel Xeon).", "r²SCAN optical spectrum in VASP, 4 runs (100 atoms): 1,576 to 2,037 s each on 16 vCPUs (AMD EPYC, Intel Xeon)."]}